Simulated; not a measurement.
{"formula": "MnF3", "space_group": "P4_2/mnm", "property": "effective masses", "method": {"name": "r²SCAN+U without spin–orbit coupling or phonons, as the bare bands' conductivity masses, averaged over each edge's carriers at 300 K", "program": "The DFT code and BoltzTraP2 26.3.1"}, "notes": ["A carrier's mass is the harmonic mean over directions.", "The distance to the next band is the least at one k-point, among the states within 0.1 eV of the edge.", "The moments are held in their order, which a real crystal may have lost at 300 K. Another order, even of nearly the same energy, can halve or double a heavy mass.", "Values are capped at 50 mₑ. A heavier mass is only rough, and the interpolation's noise can make it far too light.", "These masses can depend strongly on the U, and with the same U two codes differed by a quarter in one of our tests. Real carriers in such a crystal may hop as small polarons, which are left out.", "The remaining notes are on the crystal's structure and ground state.", "In our tests on five chlorides and bromides, the gap in r²SCAN with a U was up to 1.5 eV too narrow. We have tested no fluoride, whose gap may be several eV too narrow.", "r²SCAN+U can choose the wrong magnetic order, or give one to a crystal that really has none."], "caution": "Some of these results are doubtful; see the notes after them.", "values": {"electron_mass_mₑ": 7.2, "electron_masses_by_direction_mₑ": {"in the ab plane": 4.9, "along c": "over 50"}, "electron_density_of_states_mass_mₑ": 27, "effective_density_of_conduction_states_at_300_K_per_cm3": 3.5e+21, "conduction_bottom_at": "A", "distance_to_the_next_conduction_band_of_its_spin_eV": 0.0, "hole_mass_mₑ": 2.0, "hole_masses_by_direction_mₑ": {"in the ab plane": 1.3, "along c": "over 50"}, "hole_density_of_states_mass_mₑ": 3.3, "effective_density_of_valence_states_at_300_K_per_cm3": 1.5e+20, "valence_top_at": "Z", "distance_to_the_next_valence_band_of_its_spin_eV": 1.36}, "structure": {"cell": {"a": 4.899, "c": 8.47}, "sites": [["Mn", "4e", 0, 0, 0.1755], ["F", "4f", 0.1744, 0.1744, 0], ["F", "8j", 0.1963, 0.1963, 0.3202]], "relaxed_in": "r²SCAN+U (U = 1.7 eV on Mn)", "starting_structure": "a calculated one from the Materials Project"}, "ground_state": {"method": "r²SCAN+U", "program": "dft", "energy_above_hull_meV_per_atom": 45, "magnetic_order": "antiferromagnetic"}, "notes_on_the_results": {"notes": ["The conduction band comes within 0.02 eV of its bottom at Z too.", "Electrons, whose edge lies at A: 4.86 mₑ in the ab plane and over 290 along c, with a harmonic mean of 7.24. Their band comes within 0.02 eV of that edge at Z, where the gap counts as direct. Their density-of-states mass, with all bands and valleys, is 26.8 mₑ. Two bands of one spin meet at the edge, to within 5 meV.", "Holes, whose edge lies at Z: 1.30 mₑ in the ab plane and 810 along c, with a harmonic mean of 1.95. Their density-of-states mass, with all bands and valleys, is 3.26 mₑ. At the edge's own wavevector, the next band of its spin lies 1.53 eV lower. Among the states within 0.1 eV of the edge, that vertical distance falls to about 1.36 eV.", "The gap of these bands, 1.43 eV, is well under HSE06's, 3.24, but HSE06 can overstate the gaps of such compounds, so either may be the nearer.", "The remaining notes are on the crystal's structure and ground state.", "The crystal lies 45 meV per atom above another structure of this formula, a measured one (COD 2310706) in space group C2/c."], "on_the_method": {"known_error": "We have no test on magnets or on bands as narrow as its electrons', whose masses depend strongly on the functional and the U, and whose real carriers often hop as small polarons."}}, "run_times": {"this_property": ["r²SCAN+U single point with band energies, 6 runs (16 atoms, 256 k-points, spin-polarised): from 14 s (bands at 2 k-points) to 67 s (bands at 320 k-points) on 16 vCPUs, summing to 3.8 min.", "BoltzTraP2, band interpolation and Boltzmann transport (16 atoms, 6 bands, 432 irreducible k-points): 6 s on 4 vCPUs (AMD EPYC).", "Together these used 61 vCPU-minutes."]}}